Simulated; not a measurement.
{"material": "amorphous SiO₂/largely crystalline HfO₂ with an oxide layer of Pr, at 3.6×10¹⁴ cations/cm²", "family": "thinner and thicker dipole layers between amorphous silica and largely crystalline hafnia", "design": {"dopant": "Pr", "codopant": null, "share": 50, "cations": 4}, "added_cations_1e14_per_cm2": {"Pr": 3.63}, "method": "Learned potentials made this structure. NEP89 quenched the two films, and PET-MAD relaxed them, and then, with every mass set to 25 u, melted the middle of the stack at 5000 K, held it at 3200 K for 4.5 ps, cooled it to 1400 K in 9 ps and then to 100 K, and relaxed it. r²SCAN in our DFT code at 500 eV (PAW, Γ point, dipole correction) then relaxed it for up to 12 steps, towards 0.12 eV/Å. Atoms tagged 0 stayed where the potentials put them, and those tagged 2 moved as one body. The undoped stacks' and crystalline oxides' values were calculated beforehand in our DFT code, with the same PAW files. A threshold shift is the vacuum step of a blank, which is the same stack with a layer of HfO₂, less this stack's. The learned potential is poor for open 4f shells, so it melted La in place of Pr, and only the DFT relaxation tells the two apart. There Pr is trivalent, with its 4f electrons held in the core, so their levels are left out of the gap. The blank's layer has as many cations as this one. What HSE06 adds to the blank is taken from a blank with eight. No cell was tested for whether bonds still join the silica to the hafnia.", "check_against_measurements": "At this dose the method failed its check. With La, Al and Y, mean shifts from the blank were 0.165 V off, where predicting no shift gives 0.166, though the three came out in the measured order. From the stack with no layer, which wasn't the check's zero, they were 0.05 V off. The measured values were interpolated or scaled from other doses, and the other elements and quantities are unchecked at this one. No measured shift was compared for Pr.", "limits": "There is no silicon channel, gate metal or fixed charge, and the layer was put at the interface by hand. The potentials have no explicit long-range electrostatics. PET-MAD's energies favour large dipoles more than r²SCAN's do, so it probably exaggerates differences between layers. The slab's free faces can set its gap. The melt's height is fixed by an assumed volume for each oxide, which the added thickness mostly repeats.", "note": "This is one small glass. Its step scatters from glass to glass by 0.6 to 1.2 V, depending on the layer, so only the mean of many is a prediction. A state's shares are as our DFT code divides it among the atoms, and another division would give other shares.", "caution": "Some of these results are doubtful; see the notes after them.", "zero_of_the_shifts": "The blank only adds HfO₂ to HfO₂, which should shift nothing, yet its vacuum step lies 0.21 ± 0.05 V from that of the stack with no layer, for an unknown cause. So the zero of these shifts is unsure by about that much, and those from the blank were mostly more negative than the measured ones.", "threshold_shift_of_all_cells_V": {"mean": -0.309, "standard_error": 0.072, "cells": 127, "mean_from_the_stack_with_no_layer": -0.095}, "r2SCAN": {"vacuum_step_hafnia_less_silica_eV": -0.709, "slab_gap_eV": 4.261, "highest_filled_state_shares": {"Si": 0.0, "O": 0.93, "Hf": 0.04, "Pr": 0.03}, "lowest_empty_state_shares": {"Si": 0.0, "O": 0.4, "Hf": 0.6, "Pr": 0.01}, "threshold_shift_V": -0.551, "largest_force_left_eV_per_angstrom": 1.239, "dopants": {"Pr": {"effective_coordination_number": 5.52, "oxygen_bond_angstrom": 2.393, "share_of_its_oxygens_on_Si": 0.52, "share_of_its_oxygens_on_Hf": 0.74}}, "Si_O_Si_bridges": 42, "oxygens_on_one_Si": 12, "O_O_bonds": 0}, "structure_from_the_learned_potentials": {"cell_angstrom": [10.5, 10.5, 28.0], "elements": "Si O Si O O O O O O Si O O O O Si Si O Si O Si O O O O Si O Si Si O O Si O O Si Si Si O O O Si O Si O O O Si Si Si Si O O O O O O O O O O O Si Si O O Si O O Si O O O O O O O Hf Hf O O Hf O O O Hf O O Hf O Hf O O Hf O Hf O O Hf Hf O O Hf O O Hf O O O O Hf Hf Hf O O O O O Hf O Hf O O O O O O O O Hf Hf O O O Hf Hf Hf O O O O O O Hf Hf O Pr Pr O O O O Pr O Pr O", "tags": "0001010000110101000111100111100111110110010100100001100100011101111000111121211111212121212121111122121121212222111221222221121112212212122212221111111111", "positions_angstrom": [[9.522, 5.212, 6.616], [1.116, 10.161, 7.827], [8.882, 2.516, 6.609], [1.379, 10.082, 11.812], [2.77, 6.05, 5.784], [8.446, 2.388, 12.832], [8.828, 3.955, 5.832], [6.67, 3.954, 9.182], [2.35, 8.626, 5.902], [1.227, 9.735, 6.237], [10.019, 0.453, 17.076], [2.204, 7.663, 12.682], [7.623, 1.512, 6.342], [4.597, 8.19, 10.367], [9.323, 7.994, 6.556], [3.442, 4.423, 9.356], [2.025, 3.406, 5.521], [4.542, 7.228, 9.067], [2.175, 1.933, 7.572], [2.727, 0.428, 11.439], [8.557, 1.161, 10.678], [0.166, 1.218, 9.344], [2.596, 1.924, 11.97], [5.944, 7.46, 8.248], [6.15, 8.318, 6.868], [6.522, 9.545, 11.767], [9.61, 10.024, 15.687], [9.974, 7.916, 9.691], [2.777, 0.548, 9.801], [8.635, 5.38, 7.984], [1.447, 2.0, 6.115], [8.41, 9.03, 15.241], [6.437, 2.423, 11.105], [9.226, 6.961, 12.341], [0.674, 4.978, 13.898], [2.632, 3.562, 11.956], [1.71, 0.561, 5.394], [4.276, 3.056, 9.615], [7.88, 7.236, 13.174], [3.375, 7.465, 6.352], [9.518, 6.581, 5.774], [8.063, 2.593, 11.314], [7.717, 8.217, 6.448], [4.357, 5.723, 9.626], [3.365, 7.484, 7.977], [2.111, 4.739, 6.498], [1.164, 8.463, 11.834], [8.258, 4.146, 8.959], [6.875, 0.624, 7.509], [3.033, 4.495, 7.793], [9.944, 7.774, 8.062], [10.13, 5.802, 12.959], [1.397, 3.948, 12.919], [5.924, 9.937, 6.961], [8.842, 2.826, 8.207], [9.467, 9.414, 10.116], [4.935, 7.755, 5.897], [0.576, 4.932, 6.996], [10.242, 9.147, 5.868], [0.981, 7.864, 10.305], [9.258, 0.38, 9.448], [5.81, 2.677, 9.616], [5.98, 1.523, 8.501], [9.091, 6.909, 10.675], [5.06, 8.869, 11.796], [8.735, 3.866, 10.522], [10.14, 8.349, 12.536], [1.67, 0.915, 8.724], [10.326, 1.927, 6.238], [8.086, 10.448, 8.354], [2.276, 4.214, 10.469], [3.977, 10.099, 12.001], [5.18, 9.096, 18.316], [1.411, 8.882, 18.529], [1.347, 4.778, 22.601], [1.567, 10.357, 17.179], [8.352, 6.223, 21.071], [5.469, 9.14, 15.313], [0.623, 9.389, 15.598], [10.167, 7.666, 18.526], [4.672, 3.817, 18.79], [1.348, 1.152, 18.898], [6.595, 2.387, 20.595], [10.023, 2.108, 18.368], [1.34, 2.334, 22.539], [6.406, 1.367, 16.821], [3.096, 3.63, 22.178], [1.366, 6.288, 18.954], [6.597, 3.637, 22.182], [8.41, 6.411, 18.927], [4.85, 10.028, 22.598], [3.072, 2.638, 18.407], [10.094, 7.63, 20.58], [3.433, 8.089, 18.474], [8.229, 1.54, 19.019], [4.011, 4.066, 12.562], [6.44, 7.605, 14.713], [4.823, 0.27, 16.349], [6.6, 10.357, 20.785], [8.353, 10.035, 22.596], [6.387, 2.457, 18.456], [3.1, 5.101, 20.786], [10.39, 6.499, 16.885], [6.887, 8.027, 18.515], [10.096, 10.356, 20.774], [6.761, 7.032, 16.772], [3.095, 2.38, 20.59], [6.59, 4.22, 17.391], [4.85, 0.971, 21.076], [10.1, 8.884, 22.164], [1.348, 0.968, 21.063], [10.088, 2.384, 20.584], [3.193, 9.257, 16.681], [9.052, 3.013, 16.889], [8.619, 8.92, 18.28], [8.348, 2.342, 22.547], [4.85, 6.219, 21.075], [5.132, 6.051, 15.175], [3.101, 8.882, 22.168], [6.61, 7.635, 20.589], [3.103, 7.628, 20.585], [3.102, 10.353, 20.777], [4.844, 4.78, 22.606], [5.053, 7.842, 13.072], [3.18, 6.677, 17.055], [1.349, 7.587, 22.534], [4.732, 1.295, 18.912], [1.582, 5.348, 17.114], [8.835, 2.716, 14.847], [8.359, 7.591, 22.546], [6.599, 5.107, 20.792], [1.66, 5.748, 14.932], [8.348, 0.975, 21.069], [1.349, 6.214, 21.067], [4.911, 5.331, 17.346], [4.843, 2.337, 22.552], [1.108, 3.595, 18.059], [4.855, 7.588, 22.544], [8.349, 4.785, 22.603], [10.098, 5.101, 20.782], [4.931, 6.584, 18.938], [6.605, 8.885, 22.174], [10.095, 3.631, 22.174], [1.351, 10.028, 22.589], [5.018, 3.462, 14.458], [3.164, 7.675, 14.706], [10.23, 4.113, 14.899], [3.336, 4.121, 16.728], [7.326, 3.911, 14.795], [4.628, 1.325, 14.745], [8.409, 5.324, 16.59], [2.983, 1.306, 16.883], [8.4, 10.072, 12.704], [9.393, 0.754, 14.612]]}, "structure_after_r2SCAN": {"cell_angstrom": [10.5, 10.5, 28.0], "elements": "Si O Si O O O O O O Si O O O O Si Si O Si O Si O O O O Si O Si Si O O Si O O Si Si Si O O O Si O Si O O O Si Si Si Si O O O O O O O O O O O Si Si O O Si O O Si O O O O O O O Hf Hf O O Hf O O O Hf O O Hf O Hf O O Hf O Hf O O Hf Hf O O Hf O O Hf O O O O Hf Hf Hf O O O O O Hf O Hf O O O O O O O O Hf Hf O O O Hf Hf Hf O O O O O O Hf Hf O Pr Pr O O O O Pr O Pr O", "tags": "0001010000110101000111100111100111110110010100100001100100011101111000111121211111212121212121111122121121212222111221222221121112212212122212221111111111", "positions_angstrom": [[9.522, 5.212, 6.616], [1.116, 10.161, 7.827], [8.882, 2.516, 6.609], [1.389, 10.079, 11.787], [2.77, 6.05, 5.784], [8.432, 2.345, 12.868], [8.828, 3.955, 5.832], [6.67, 3.954, 9.182], [2.35, 8.626, 5.902], [1.227, 9.735, 6.237], [10.188, 1.077, 16.825], [2.183, 7.702, 12.594], [7.623, 1.512, 6.342], [4.629, 8.294, 10.264], [9.323, 7.994, 6.556], [3.41, 4.427, 9.36], [2.025, 3.406, 5.521], [4.542, 7.228, 9.067], [2.175, 1.933, 7.572], [2.754, 0.405, 11.384], [8.546, 1.204, 10.658], [0.177, 1.242, 9.348], [2.654, 1.907, 11.866], [5.944, 7.46, 8.248], [6.15, 8.318, 6.868], [6.626, 9.417, 11.892], [9.197, 10.004, 15.901], [9.929, 7.95, 9.672], [2.799, 0.488, 9.752], [8.635, 5.38, 7.984], [1.447, 2.0, 6.115], [8.289, 8.909, 14.903], [6.424, 2.441, 11.113], [9.211, 6.898, 12.245], [0.546, 4.864, 13.713], [2.549, 3.531, 11.86], [1.71, 0.561, 5.394], [4.275, 3.078, 9.603], [7.929, 6.847, 13.212], [3.375, 7.465, 6.352], [9.518, 6.581, 5.774], [8.048, 2.614, 11.35], [7.717, 8.217, 6.448], [4.287, 5.754, 9.676], [3.365, 7.484, 7.977], [2.111, 4.739, 6.498], [1.114, 8.457, 11.776], [8.258, 4.146, 8.959], [6.875, 0.624, 7.509], [3.033, 4.495, 7.793], [9.944, 7.774, 8.062], [10.347, 5.78, 12.547], [1.333, 3.719, 12.909], [5.924, 9.937, 6.961], [8.842, 2.826, 8.207], [9.49, 9.465, 10.111], [4.935, 7.755, 5.897], [0.576, 4.932, 6.996], [10.242, 9.147, 5.868], [0.938, 7.852, 10.262], [9.255, 0.416, 9.442], [5.806, 2.683, 9.62], [5.98, 1.523, 8.501], [8.976, 6.967, 10.59], [5.104, 8.901, 11.701], [8.726, 3.876, 10.533], [10.086, 8.333, 12.485], [1.67, 0.915, 8.724], [10.326, 1.927, 6.238], [8.086, 10.448, 8.354], [2.159, 4.145, 10.367], [4.042, 10.132, 11.931], [5.209, 9.562, 17.89], [1.52, 9.376, 18.365], [1.455, 5.295, 22.248], [1.548, 10.769, 16.949], [8.46, 6.74, 20.718], [5.421, 9.395, 15.012], [0.231, 9.31, 15.951], [10.335, 8.052, 18.061], [4.798, 4.23, 18.485], [1.498, 1.615, 18.601], [6.703, 2.904, 20.242], [10.127, 2.603, 18.102], [1.449, 2.852, 22.186], [6.588, 1.945, 16.271], [3.204, 4.147, 21.825], [1.405, 6.8, 18.605], [6.705, 4.154, 21.829], [8.516, 7.115, 18.57], [4.958, 10.546, 22.245], [3.228, 3.006, 18.058], [10.202, 8.147, 20.227], [3.458, 8.524, 18.11], [8.314, 1.875, 18.684], [3.882, 4.218, 12.358], [6.421, 7.833, 14.418], [4.887, 0.587, 16.015], [6.708, 10.874, 20.432], [8.461, 10.552, 22.243], [6.582, 2.913, 18.081], [3.208, 5.618, 20.433], [10.415, 6.652, 16.611], [6.868, 8.433, 18.135], [10.205, 10.873, 20.421], [6.658, 7.333, 16.51], [3.203, 2.897, 20.237], [6.783, 4.756, 17.226], [4.958, 1.489, 20.723], [10.208, 9.401, 21.811], [1.456, 1.486, 20.71], [10.197, 2.901, 20.231], [3.125, 9.584, 16.287], [8.983, 3.599, 16.814], [8.605, 9.452, 17.407], [8.456, 2.859, 22.194], [4.958, 6.736, 20.721], [5.09, 6.256, 14.962], [3.21, 9.399, 21.815], [6.718, 8.152, 20.236], [3.212, 8.146, 20.232], [3.21, 10.87, 20.424], [4.952, 5.298, 22.253], [4.975, 7.799, 12.886], [3.218, 6.979, 16.814], [1.458, 8.104, 22.18], [4.932, 1.73, 18.494], [1.642, 5.64, 16.811], [8.35, 2.72, 14.989], [8.468, 8.108, 22.193], [6.707, 5.625, 20.439], [1.55, 5.694, 14.718], [8.456, 1.493, 20.716], [1.457, 6.732, 20.714], [5.035, 5.726, 17.086], [4.951, 2.854, 22.198], [1.259, 3.988, 17.812], [4.963, 8.105, 22.191], [8.457, 5.302, 22.25], [10.207, 5.619, 20.429], [5.062, 7.106, 18.612], [6.713, 9.402, 21.821], [10.204, 4.148, 21.821], [1.459, 10.546, 22.236], [4.845, 3.777, 14.296], [3.226, 7.784, 14.529], [9.869, 4.152, 14.56], [3.48, 4.405, 16.405], [7.105, 4.131, 14.546], [4.6, 1.525, 14.406], [8.393, 5.76, 15.925], [3.075, 1.609, 16.59], [8.568, 10.205, 12.676], [8.86, 0.724, 14.792]]}, "notes_on_the_results": {"known_limit": "Where our DFT code holds a lanthanide's 4f shell in the core, it uses pslibrary's PAW files with an added f projector. That projector was set by agreement with VASP, so a repeat in VASP isn't wholly independent. "}, "run_times": ["melt and quench of 2 cells with the learned potential PET-MAD, 64 runs (154 atoms): 2,975 to 7,373 s each on 4 vCPUs (AMD EPYC, Intel Xeon).", "r²SCAN relaxation in our DFT code, 128 runs (154 atoms): 126 to 710 s each on 16 vCPUs (AMD EPYC, Intel Xeon).", "HSE06 single point in our DFT code, 4 runs (154 atoms): 412 to 942 s each on 16 vCPUs (AMD EPYC, Intel Xeon)."]}